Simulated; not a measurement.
{"formula": "Hf3NbFe8", "space_group": "R3m", "property": "electric field gradients and quadrupole couplings", "method": {"name": "r²SCAN", "program": "dft", "known_error": "In our tests on 74 crystals, none a known magnet or with a U, 83 quadrupole couplings lay typically 10% from the measured ones, but small ones can be far off, and in four salts with nearly degenerate d orbitals Fe's Mössbauer splittings were mostly 1.6 to 3 times too large."}, "notes": ["The gradients are for atoms at rest. Vzz is the tensor's principal value of largest size. A coupling is the size of eQVzz/h, for the isotope's tabulated quadrupole moment Q (Stone, IAEA, INDC(NDS)-0833, 2021). A site's number counts its element's sites in the structure's order.", "Spin–orbit coupling is left out, which can move the gradients at and beside Hf. In our tests it moved some heavy elements' by next to nothing, and Bi's in Bi₂Se₃ by over half.", "The gradients are those of the magnetic state, whose order, uneven filling of the orbitals or slight distortion can give a site a gradient or an asymmetry that the structure's symmetry forbids. Where it makes a site's atoms differ, the largest is given. An NQR line leaves out the hyperfine field of that order, which would split it.", "The remaining notes are on the crystal's structure and ground state.", "r²SCAN puts the magnetic metals Cr, Fe and Co too low in energy beside many of their compounds, so one that has been made can seem unstable, most of all where that element is among its competing phases.", "r²SCAN can give a metal moments that are too large, or that the real one lacks, and can choose the wrong order."], "values": {"sites": {"Hf1": {"Vzz_1e21_V_per_m2": 1.51, "asymmetry": 0.0, "isotope": "177Hf", "quadrupole_coupling_size_MHz": 123, "highest_NQR_line_MHz": 26.4}, "Hf2": {"Vzz_1e21_V_per_m2": 0.95, "asymmetry": 0.0, "isotope": "177Hf", "quadrupole_coupling_size_MHz": 77.3, "highest_NQR_line_MHz": 16.6}, "Hf3": {"Vzz_1e21_V_per_m2": -1.17, "asymmetry": 0.0, "isotope": "177Hf", "quadrupole_coupling_size_MHz": 94.9, "highest_NQR_line_MHz": 20.3}, "Nb": {"Vzz_1e21_V_per_m2": -0.58, "asymmetry": 0.0, "Vzz_axis": "along c (towards a neighbouring Hf)", "isotope": "93Nb", "quadrupole_coupling_size_MHz": 4.51, "highest_NQR_line_MHz": 0.752}, "Fe1": {"Vzz_1e21_V_per_m2": -5.24, "asymmetry": 0.0}, "Fe2": {"Vzz_1e21_V_per_m2": -4.7, "asymmetry": 0.0}, "Fe3": {"Vzz_1e21_V_per_m2": -5.09, "asymmetry": 0.01}, "Fe4": {"Vzz_1e21_V_per_m2": -4.91, "asymmetry": 0.0}}}, "structure": {"cell": {"a": 4.947, "c": 24.235}, "sites": [["Hf", "3a", 0, 0, 0], ["Hf", "3a", 0, 0, 0.1256], ["Hf", "3a", 0, 0, 0.5017], ["Nb", "3a", 0, 0, 0.626], ["Fe", "3a", 0, 0, 0.3132], ["Fe", "3a", 0, 0, 0.8133], ["Fe", "9b", 0.1667, 0.8333, 0.3962], ["Fe", "9b", 0.1667, 0.8333, 0.8971]], "relaxed_in": "r²SCAN", "starting_structure": "a calculated one from the Alexandria database"}, "ground_state": {"method": "r²SCAN", "program": "dft", "energy_above_hull_meV_per_atom": 5, "magnetic_order": "ferrimagnetic"}, "notes_on_the_results": {"notes": ["By Löwdin's projections, Nb's d orbitals hold 4.38 electrons, and dxy + dx²−y² − (dxz + dyz)/2 − dz² is −0.02, with z along the axis of Vzz. These counts move charge from anions to cations, so they compare only between sites with like neighbours, and to about 0.03 electron. A positive imbalance makes Vzz more positive, but uneven p orbitals, which aren't counted, often outweigh it.", "At Hf1, Hf2, Hf3, Fe1, Fe2, Fe3 and Fe4, a coarser mesh of k-points may change the gradient by up to a quarter, or by 0.04 × 10²¹ V/m² where it is small."]}, "run_times": {"this_property": ["r²SCAN single point with electric field gradients, 2 runs (12 atoms, spin-polarised): 54 s (500 k-points) and 1.9 min (1,323 k-points) on 16 vCPUs (AMD EPYC).", "r²SCAN single point (12 atoms, 500 k-points, spin-polarised): 60 s on 16 vCPUs (AMD EPYC).", "Together these used 61 vCPU-minutes."]}}